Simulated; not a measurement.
{"formula": "Ag2PO4", "space_group": "P-1", "property": "band gap and magnetic moments under pressure", "method": {"name": "r²SCAN, from cells of slightly less and more volume with the shape and atoms relaxed, at 0 K", "program": "dft", "known_error": "In our tests of r²SCAN on nine mostly stiff crystals without moments, the gap's dE/d ln V was on average 1.0 eV from the measured one and its dE/dP 7 meV per GPa, though a soft crystal's error per GPa can be many times that, and those tests say nothing of a magnet's slopes."}, "notes": ["The remaining notes are on the crystal's structure and ground state.", "r²SCAN can choose the wrong magnetic order, or give one to a crystal that really has none."], "caution": "Some of these results are doubtful; see the notes after them.", "structure": {"cell": {"a": 6.482, "b": 6.544, "c": 9.754, "alpha": 69.01, "beta": 78.73, "gamma": 84.29}, "sites": [["Ag", "2i", 0.0348, 0.1149, 0.2226], ["Ag", "2i", 0.2022, 0.3085, 0.4938], ["Ag", "2i", 0.4082, 0.1689, 0.8484], ["Ag", "2i", 0.4545, 0.6152, 0.8595], ["P", "2i", 0.1349, 0.715, 0.1197], ["P", "2i", 0.2865, 0.8064, 0.499], ["O", "2i", 0.0911, 0.2619, 0.8084], ["O", "2i", 0.1347, 0.6464, 0.488], ["O", "2i", 0.1561, 0.7303, 0.9542], ["O", "2i", 0.2126, 0.0424, 0.4079], ["O", "2i", 0.2358, 0.4939, 0.2054], ["O", "2i", 0.2621, 0.9083, 0.1206], ["O", "2i", 0.2729, 0.7907, 0.661], ["O", "2i", 0.5079, 0.7546, 0.4278]], "relaxed_in": "r²SCAN", "starting_structure": "a guess, made by putting other elements into another crystal's structure, and relaxing or resizing it with learned potentials"}, "values": {"gap_slope_with_pressure_meV_per_GPa": 1.8, "gap_slope_with_log_volume_eV": -0.09, "least_direct_gap_slope_with_log_volume_eV": -0.32, "log_moment_slope_with_log_volume": 0.5, "hydrostatic_bulk_modulus_GPa": 51.5}, "ground_state": {"method": "r²SCAN", "program": "dft", "energy_above_hull_meV_per_atom": 23, "band_gap_eV": 0.11, "magnetic_order": "antiferromagnetic"}, "notes_on_the_results": {"notes": ["With 1% less and more volume (steps of 0.01 in ln V), and the shape and atoms relaxed, in the same magnetic order, the pressure changes by +0.53 and −0.50 GPa, which is a bulk modulus of 51.5 GPa. Each 1% of volume changes a by 0.14%, b by 0.29% and c by 0.31%, and the angles too.", "The r²SCAN gap changes by +1 meV when squeezed and by −1 meV when stretched, so dE/d ln V is −0.09 eV and dE/dP is 1.8 meV per GPa.", "The least direct gap changes by +3 meV when squeezed and by −4 meV when stretched, so its dE/d ln V is −0.32 eV and its dE/dP is 6.2 meV per GPa.", "The integral of the spin density's size, which is 0.10 μB per atom, changes by −0.61% when squeezed and by +0.39% when stretched, so d ln m/d ln V is 0.50.", "A slope of under 1 eV in the volume is within the method's error, so even its sign is unsure.", "The remaining notes are on the crystal's structure and ground state.", "The crystal lies 23 meV per atom above another structure of this formula, one built by analogy with a form of Ag₂SO₄, in space group Fddd.", "Without a U, the gap in r²SCAN of a compound with moments on an open d shell can be several times too narrow."]}, "run_times": {"this_property": ["r²SCAN relaxation in a fixed cell, 11 runs (28 atoms, 120 k-points, spin-polarised): from 86 s (3 steps) to 12 min (7 steps) on 16 vCPUs, summing to 55 min.", "r²SCAN single point with band energies, 3 runs (28 atoms, 120 k-points, bands at 203 k-points, spin-polarised): 87 s to 4.8 min each on 16 vCPUs, summing to 11 min.", "Together these used 18 vCPU-hours."]}}